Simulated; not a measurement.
{"formula": "RbTlCuBr4", "space_group": "P2_1", "property": "relaxed structure and formation energy", "method": {"name": "r²SCAN+U+rVV10 (U = 3 eV on Cu)", "program": "our DFT code", "known_error": "On oxides, oxysalts and halides of mono- and divalent Cu in our tests, each left out of the fit of its elements' energies, it missed measured formation enthalpies by 0.02 eV per atom on average. Its competing phases and elements may have used any of our builds. Put on one zero, their energies agreed within 0.13 meV per atom in nine of ten, but about one magnetic run in fifty ended in another state."}, "notes": ["DFT took every step of the relaxation. No distortion of lower symmetry was looked for, except any that an order of spins or orbitals brings, so the crystal may be unstable against one.", "The values with spin–orbit coupling rest on a further run, with no atom moved and the spins started along c. All the others leave it out. In our tests on six compounds, our DFT code and VASP differed by 0.01 eV per atom on average in the coupling's effect on the formation energy.", "The hull is built from a list of measured and predicted phases of these elements, in the same method. Most of those were relaxed by a learned potential and then loosely by DFT, which in a few left the potential's cell as it was.", "The energies of the metals with a U, and of O₂, F₂ and Cl₂, each have a shift that is fitted to measured formation enthalpies.", "A label such as Br1 counts that element's sites, in the structure's order.", "The formation energy is relative to bcc Rb, hcp Tl, Cu's fitted energy and solid Br₂.", "Our list of phases has no other structure of this formula, so none was compared.", "Its gap is called direct or indirect in the zone of the magnetic cell, which is twice as large as the crystal's primitive cell and folds its bands.", "In our tests on five chlorides and bromides, the gap in r²SCAN with a U was up to 1.5 eV too narrow.", "r²SCAN+U+rVV10 can choose the wrong magnetic order, or give one to a crystal that really has none.", "Where Cu is beyond divalent, the gap and the moments can be false: r²SCAN with a U gave both to LaCuO₃, whose films are paramagnetic metals (Wang et al., arXiv:2504.07369, 2025).", "With a U, an order of the d orbitals can distort a crystal far more than it really does."], "caution": "Some of these results are doubtful; see the notes after them.", "structure": {"cell": {"a": 7.009, "b": 6.948, "c": 9.533, "beta": 109.11}, "sites": [["Rb", "2a", 0.1964, 0, 0.0162], ["Tl", "2a", 0.3376, 0.9769, 0.5999], ["Cu", "2a", 0.1795, 0.4867, 0.7615], ["Br", "2a", 0.0328, 0.7176, 0.3285], ["Br", "2a", 0.0674, 0.2287, 0.2908], ["Br", "2a", 0.3383, 0.5123, 0.0308], ["Br", "2a", 0.4401, 0.4446, 0.6559]], "relaxed_in": "r²SCAN+U+rVV10 (U = 3 eV on Cu)", "before_relaxation": {"source": "a calculated one from the Alexandria database", "space_group": "P2_1/m", "cell": {"a": 7.343, "b": 7.274, "c": 9.751, "beta": 108.99}, "sites": [["Rb", "2e", 0.2153, 0.25, 0.0466], ["Tl", "2e", 0.281, 0.25, 0.5686], ["Cu", "2e", 0.7817, 0.25, 0.2134], ["Br", "2e", 0.5908, 0.25, 0.3718], ["Br", "2e", 0.6502, 0.25, 0.9528], ["Br", "4f", 0.0045, 0.5062, 0.2823]]}}, "values": {"formation_energy_eV_per_atom": -1.014, "energy_above_hull_meV_per_atom": 37, "band_gap_eV": 0.6, "gap_is_direct": false, "least_direct_gap_eV": 0.75, "density_g_per_cm3": 5.09, "volume_Å3_per_atom": 31.34, "magnetic_order": "antiferromagnetic", "kind_of_order_is_decided_in_this_method": true, "net_moment_μB_per_formula_unit": 0.0, "formation_energy_with_spin_orbit_eV_per_atom": -0.987, "band_gap_with_spin_orbit_eV": 0.52, "dimensions_of_bonding": 3, "is_polar": true, "nearest_neighbours_Å": {"Cu–Br": 2.35, "Tl–Br": 3.3, "Rb–Br": 3.35}, "neighbours": {"Rb": "9 Br at 3.35 to 4.03 Å and 1 Cu at 3.89 Å", "Tl": "8 Br at 3.30 to 3.77 Å [1 more Br at 4.31 Å]", "Cu": "4 Br (1 at 2.35, 2 at 2.37 and 1 at 2.45 Å) [CuBr₄ tetrahedron, angles 99 to 128°]", "Br1": "1 Cu at 2.37 Å, 2 Tl at 3.30 and 3.34 Å and 2 Rb at 3.49 and 4.03 Å", "Br2": "1 Cu at 2.35 Å, 2 Tl at 3.42 and 3.75 Å and 2 Rb at 3.43 and 3.46 Å", "Br3": "1 Cu at 2.45 Å, 4 Rb at 3.44 to 3.69 Å and 1 Tl at 3.52 Å", "Br4": "1 Cu at 2.37 Å, 3 Tl (1 at 3.30, 1 at 3.33 and 1 at 3.77 Å) and 1 Rb at 3.35 Å"}, "lowest_mixture_of_other_formulas": [{"formula": "Rb3TlBr6", "space_group": "Pnma", "share_of_atoms": 0.42, "formation_energy_eV_per_atom": -1.476, "structure_is_by_analogy": true}, {"formula": "Tl2CuBr3", "space_group": "Pnnm", "share_of_atoms": 0.302, "formation_energy_eV_per_atom": -0.819, "structure_is_by_analogy": true}, {"formula": "CuBr2", "space_group": "C2/m", "share_of_atoms": 0.176, "formation_energy_eV_per_atom": -0.451, "structure_is_from": "the Materials Project"}, {"formula": "RbCu2Br3", "space_group": "Cmcm", "share_of_atoms": 0.101, "formation_energy_eV_per_atom": -1.023, "structure_is_from": "the Materials Project"}], "energy_above_that_mixture_meV_per_atom": 37}, "notes_on_the_results": {"notes": ["The crystal's relaxation began in space group P2_1/m with 14 atoms in the primitive cell, and didn't keep that symmetry.", "Through its 8 Br, Tl shares edges with 4 Tl and 3 Cu, and corners with 2 Tl and 2 Cu. Through its 4 Br, Cu shares edges with 3 Tl, and corners with 2 Tl. That count leaves out Rb.", "Started from a learned potential's guess instead, DFT ends with 12 of the 28 atoms over 0.15 Å from the places that are given, by up to 0.55 Å for Br, in a cell that is strained by up to 3%. That is 13 meV higher for all 28 atoms together, though on another k-mesh.", "Occupations of the d shells' natural orbitals, out of 1 for each spin, with U = 3 eV on Cu: Cu, majority 1.00 × 4, 0.99 and minority 1.00 × 4, 0.58.", "The electrons with a U may settle in several states, and this is the lowest that a search found in this cell. The orbitals with a U have less symmetry than the starting structure, and the atoms were free to follow."]}, "run_times": {"relaxation_and_ground_state": ["The learned potential PET-MAD, first guess at the structure, which DFT may not use (14 atoms): 15 s on 4 vCPUs (Intel Xeon).", "Our DFT code, r²SCAN+U+rVV10 single point, 10 runs (14 atoms): from 22 s (48 k-points, light settings) to 65 s (24 k-points, spin-polarised) on 4 vCPUs, summing to 6.5 min.", "Our DFT code, r²SCAN+U+rVV10 single point, 57 runs: from 7 s (14 atoms, 48 k-points, spin-polarised, light settings) to 44 s (14 atoms, 128 k-points, spin-polarised) on 16 vCPUs, summing to 22 min.", "Our DFT code, r²SCAN+U+rVV10 search for the lowest filling of the orbitals, 4 runs (14 atoms, spin-polarised, light settings): from 54 s (8 k-points) to 3.4 min (6 k-points) on 4 vCPUs, summing to 9.8 min.", "Our DFT code, r²SCAN+U+rVV10 search for the lowest filling of the orbitals, 2 runs (28 atoms, 4 k-points, spin-polarised, light settings): 29 to 37 s each on 16 vCPUs (Intel Xeon).", "Our DFT code, r²SCAN+U+rVV10 relaxation, 19 runs (spin-polarised): from 14 s (14 atoms, 24 k-points, 2 steps) to 4.8 min (28 atoms, 24 k-points, 9 steps) on 16 vCPUs, summing to 26 min.", "Our DFT code, r²SCAN+U+rVV10 single point, 2 runs (14 atoms, 24 k-points, spin-polarised): 56 to 74 s each on 4 vCPUs (AMD EPYC).", "Our DFT code, r²SCAN+U+rVV10 single point with band energies, 3 runs (28 atoms, spin-polarised): from 64 s (18 k-points, bands at 15 k-points) to 4.7 min (48 k-points, bands at 108 k-points) on 16 vCPUs (Intel Xeon), summing to 9.7 min.", "Our DFT code, r²SCAN+U+rVV10+SOC single point with band energies (28 atoms, 18 k-points, bands at 15 k-points): 2.5 min on 16 vCPUs (Intel Xeon).", "Together these used 18 vCPU-hours."]}}